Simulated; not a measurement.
{"material": "amorphous La₀.₉Mg₀.₁O₁.₄₅ on 4H-SiC", "family": "amorphous insulators on GaN and silicon carbide", "design": {"channel": "4H-SiC", "host": "La", "guest": "Mg", "share": 0.1, "nitrogen": 0}, "what": "band alignment of amorphous La₀.₉Mg₀.₁O₁.₄₅ on 4H-SiC(0001)", "method": "The line-up is the mean of 4 stacks in r²SCAN, and the insulator's edges are the median of 4 vibrating cells in dielectric-dependent PBE0. All were quenched with the learned potential PET-MAD. The channel's edges are HSE06's, with spin–orbit coupling. The code is our DFT code, but for the channel's lattice and spin–orbit shift and the permittivity, which are VASP's. The interfaces are abrupt, with no interlayer. A stack has a gap if r²SCAN gives it over 0.3 eV at its one k-point. The others are averaged in, and the barriers are unsound if they are the majority. VASP is version 6.6.1, in our patched build r9 for the channel, and its unpatched build for the permittivity. Stacks and cells of the glass are tested by their structures, with limits of our own, and those that fail are left out of the means. A stack fails if no chain of bonds leads through its insulator, if it holds a molecule of N₂, or if it partly crystallised. A cell of the glass fails for either of the last two reasons, and also counts as partly crystallised if neighbouring cations' bond-order vectors q₆ overlap by over 0.5 on average. One with a bond between two anions is also run in r²SCAN on 2×2×2 k-points, and fails unless it has a gap of at least 0.5 eV there. Any that fail several tests are counted under only one. The method's own check against measurements was made without these tests. The optical permittivity is from r²SCAN in VASP.", "check_against_measurements": {"summary": "Barriers for holes were compared with 18 photoemission values from three groups, mostly of simple oxides on GaN. A change of insulator within one group's values was 0.63 eV off, against 1.03 eV for predicting no change, but among the metal oxides alone it was hardly better than predicting no change. Barriers for electrons failed the same check (1.6 eV off, no better than no change), and oxynitrides, the interface's own dipole and the other properties are unchecked.", "properties": {"barrier for holes": {"bar": "missed, with an error in a change of 0.63 eV, where 0.5 was allowed and predicting no change gives 1.03", "least_change_taken_as_resolved": "0.65 eV"}}, "failed": {"barrier for electrons": "an error in a change of 1.63 eV, against a bar of 0.50 and 1.60 for predicting no change"}}, "known_limit": "Against 12 measured cases on GaN and SiC, ten of this method's conduction edges were within about 0.8 eV, as often high as low. MgO's was about 3 eV too low, and that of an oxide of Al and Ti 1.5 eV too high. So a change in the barrier for electrons between insulators was no better than predicting none.", "caveats": ["By our own rule, a cell is partly crystallised if its cations' strongest Bragg peak is over half a perfect crystal's. Glassy ones have 0.15 to 0.4 of it, and some lie between.", "The hybrid's gaps of these glasses can miss those of real films by about 2 eV either way. Silica's is 9.9 eV against a measured 8.9 (Afanas'ev and Stesmans, 2000), and MgO's barriers on GaN are 2.3 eV for holes and 0.1 for electrons, against a measured 1.2 and 2.8 (Supardan and colleagues, 2019)."], "percent_of_stacks_with_a_gap": null, "channel_gap_ev": 3.137, "values": {"electron_barrier_ev": null, "hole_barrier_ev": null, "insulator_gap_ev": 5.134, "density_g_cm3": 5.827, "optical_permittivity": 4.109}, "standard_errors_of_sampling": {"electron_barrier_ev": null, "hole_barrier_ev": null, "insulator_gap_ev": 0.094, "density_g_cm3": 0.043, "optical_permittivity": 0.042}, "tests_of_the_structures": {"stacks": {"calculated": 10, "passed": 4, "partly_crystallised": 6}, "cells_of_the_glass": {"calculated": 6, "passed": 4, "partly_crystallised": 2}}, "definitions": "The barrier for holes is the channel's valence edge less the insulator's, and that for electrons is the insulator's conduction edge less the channel's. By our own rule, the glass's valence edge passes over one filled level for every 20 anions, which in oxides usually puts it 0.2 to 0.7 eV under the highest, and with nitrogen can put it further. Its conduction edge passes over up to as many empty levels that are spread over fewer than ten atoms.", "notes_on_the_results": {"why_null": "Values of percent_of_stacks_with_a_gap, electron_barrier_ev and hole_barrier_ev that aren't known to be sound are left out."}, "run_times": ["r²SCAN and HSE06 on the channel's crystal in our DFT code (8 atoms): 8 s on 16 vCPUs (Intel Xeon).", "melt, quench and vibrations of the glass with PET-MAD, 6 runs (93 atoms): 1,306 to 1,490 s each on 4 vCPUs (AMD EPYC, Intel Xeon).", "r²SCAN relaxation of the glass in our DFT code, 6 runs (93 atoms): 139 to 777 s each on 16 vCPUs (AMD EPYC).", "levels of the glass in our DFT code, once with HSE06 and twice with dielectric-dependent PBE0, 6 runs (93 atoms): 249 to 1,548 s each on 16 vCPUs (AMD EPYC, Intel Xeon).", "melt and quench of the insulator on the channel with PET-MAD, 10 runs (268 atoms): 1,002 to 2,963 s each on 16 vCPUs (AMD EPYC).", "r²SCAN relaxation of the stack in our DFT code, 10 runs (364 atoms): 215 to 631 s each on 16 vCPUs (AMD EPYC, Intel Xeon)."]}